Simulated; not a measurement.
{"material": "amorphous Co₅₄B₂₆Fe₂₀", "nominal_atomic_percent": {"B": 26.0, "Co": 54.0, "Fe": 20.0}, "how_its_cells_were_made": "The learned potential PET-OMat-S 1.0 cooled 4 melts of about 100 atoms (starting temperature 2500 to 2700 K) at 69 to 74 K/ps, with its pressure corrected to DFT's, to 45% of their starting temperature, and then to 300 K in a few ps. VASP, in r²SCAN at one k-point, with collinear spin from a ferromagnetic start, then relaxed each glass's atoms and volume at 0 K. So fast a quench leaves more disorder than a real glass has, and the composition may really crystallise or unmix.", "cell": "Number 2 of 4. One cell's values scatter about the glass's.", "atoms_in_the_cell": {"B": 26, "Co": 54, "Fe": 20}, "structure": {"method": "A learned potential's quench, relaxed in r²SCAN by VASP.", "cubic_cell_side_angstrom": 9.864, "positions_angstrom": {"B": [[9.37, 7.7, 0.97], [2.65, 7.72, 2.49], [5.35, 2.51, 6.65], [7.28, 9.45, 2.54], [5.97, 6.85, 7.73], [4.7, 5.4, 1.35], [4.21, 0.52, 9.29], [5.19, 1.91, 2.11], [6.24, 6.48, 4.16], [9.76, 1.62, 9.65], [3.14, 3.58, 3.71], [5.33, 8.22, 1.11], [3.47, 4.34, 7.76], [2.82, 7.41, 6.5], [8.53, 1.98, 6.65], [8.84, 6.31, 7.29], [0.05, 3.42, 3.99], [7.89, 8.95, 5.74], [8.07, 0.22, 4.0], [2.5, 0.52, 4.88], [3.28, 8.73, 9.3], [0.79, 9.73, 7.42], [8.11, 4.99, 6.38], [5.48, 9.04, 2.62], [7.21, 9.84, 9.21], [6.09, 3.23, 8.24]], "Co": [[9.86, 6.81, 8.97], [8.98, 4.61, 2.73], [8.09, 2.37, 4.46], [0.23, 1.78, 7.76], [5.81, 1.04, 8.07], [0.96, 5.22, 0.84], [7.99, 7.05, 2.8], [2.09, 0.53, 9.05], [1.54, 4.75, 4.45], [9.59, 1.63, 2.99], [2.48, 7.01, 4.41], [6.57, 8.45, 4.25], [1.48, 3.01, 9.44], [4.81, 7.17, 5.59], [1.46, 8.26, 0.83], [3.55, 9.28, 1.49], [5.97, 0.83, 3.53], [6.44, 5.24, 2.41], [0.96, 6.13, 6.68], [7.28, 4.74, 4.54], [1.63, 9.34, 3.3], [6.02, 8.82, 6.75], [1.77, 8.06, 8.16], [9.54, 3.63, 5.92], [5.41, 2.56, 0.16], [1.66, 3.66, 7.08], [2.11, 5.55, 8.65], [4.5, 0.88, 5.68], [9.28, 9.2, 2.29], [3.72, 9.32, 7.33], [8.17, 1.05, 0.98], [4.72, 7.15, 2.7], [9.35, 8.29, 4.44], [9.46, 8.16, 6.79], [1.69, 8.82, 5.78], [5.83, 0.39, 0.98], [7.05, 2.85, 2.4], [9.3, 3.21, 0.95], [1.12, 0.9, 1.29], [7.31, 5.31, 8.21], [1.56, 2.3, 4.6], [7.89, 2.25, 8.77], [8.18, 0.17, 7.47], [4.05, 6.92, 7.97], [7.17, 3.29, 6.61], [7.64, 7.77, 8.39], [3.23, 4.18, 0.41], [3.77, 2.39, 8.18], [5.37, 8.65, 9.08], [4.54, 3.68, 2.3], [7.3, 6.86, 6.02], [2.21, 1.24, 6.69], [7.48, 8.44, 0.79], [3.1, 5.46, 6.18]], "Fe": [[9.39, 5.99, 4.87], [9.51, 4.29, 8.5], [3.96, 9.01, 4.18], [3.46, 6.87, 0.44], [4.48, 5.19, 4.22], [3.48, 1.51, 3.33], [2.76, 5.49, 2.46], [1.56, 3.27, 2.25], [8.46, 5.91, 0.74], [7.11, 4.04, 0.37], [6.82, 0.96, 5.73], [3.53, 3.17, 5.76], [3.31, 1.84, 0.92], [9.76, 0.67, 5.45], [4.96, 4.85, 9.02], [0.57, 6.84, 2.71], [5.4, 4.92, 6.6], [5.58, 3.0, 4.48], [6.11, 6.54, 0.27], [9.53, 9.33, 9.32]]}}, "density": {"method": "The volume that VASP's r²SCAN gave after the learned potential's quench.", "known_error": "Against 31 measured amorphous metals it was 3% high on average, and its root-mean-square error in a change was 9%.", "g_per_cm3": 7.93}}